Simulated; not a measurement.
{"formula": "CuNb3O8", "space_group": "P2_1/c", "property": "point defect", "of": {"defect": "O vacancy", "site": ["O", "4e", 0.1475, 0.0734, 0.4527]}, "method": {"name": "DD-RSH-CAM supercell at one k-point, with the atoms held where r²SCAN left them after a search in PBEsol, and corrected for its size", "program": "VASP 6.6.1, with our DFT code for the band gap and the permittivities, and pydefect 0.10.1 for the correction", "known_error": "Seven anion vacancies' levels were 0.2 eV from measured ones on average."}, "notes": ["The remaining notes are on the crystal's structure and ground state.", "r²SCAN binds monovalent Cu in oxides too weakly against divalent Cu and the metal, by about 0.1 eV for each Cu atom in our test against measurement. So it makes Cu₂O unstable against CuO and Cu, though the real one is stable.", "r²SCAN puts Cu's and Ag's filled d levels too high, so such a compound's gap is typically 0.8 to 1.5 eV too narrow, and can close."], "caution": "Some of these results are doubtful; see the notes after them.", "structure": {"cell": {"a": 7.523, "b": 5.047, "c": 15.314, "beta": 107.35}, "sites": [["Cu", "4e", 0.2409, 0.244, 0.0801], ["Nb", "4e", 0.0164, 0.7448, 0.1645], ["Nb", "4e", 0.2478, 0.7494, 0.4242], ["Nb", "4e", 0.4911, 0.2378, 0.3324], ["O", "4e", 0.0032, 0.0692, 0.0987], ["O", "4e", 0.0849, 0.581, 0.7844], ["O", "4e", 0.1475, 0.0734, 0.4527], ["O", "4e", 0.2349, 0.6025, 0.1549], ["O", "4e", 0.2782, 0.0781, 0.8452], ["O", "4e", 0.3507, 0.6028, 0.5387], ["O", "4e", 0.416, 0.0724, 0.2182], ["O", "4e", 0.4585, 0.5737, 0.8995]], "relaxed_in": "r²SCAN", "starting_structure": "a calculated one from the Materials Project"}, "values": {}, "ground_state": {"method": "r²SCAN", "program": "our DFT code", "energy_above_hull_meV_per_atom": 18, "magnetic_order": "none"}, "notes_on_the_results": {"notes": ["Charges from +2 to −4 were calculated, in a supercell of 96 atoms whose images lie 9.1 Å apart. There, at one mean-value k-point, away from Γ, VASP relaxed 21 defect structures with PBEsol, and then, with r²SCAN, the best at each charge that the defect held. A relaxation stops, often at its first step in the second functional, once it is predicted to gain under 4 meV more in the first or 8 meV in the second, and that gain is counted. One that runs out of steps may have up to 50 meV left. The size correction (after Kumagai and Oba) uses a static permittivity of 28 to 54 by axis. Of three sites it is on the one that is lowest at a charge of +2, by 0.08 and 0.47 eV in PBEsol. Its other charges were started only there, and on another site its levels may differ. Of the eight sites that O has, only three were calculated.", "VASP then ran DD-RSH-CAM on six of the defect's structures and on the perfect cell, with the atoms held. Those are the states that were stable in r²SCAN or might become so, and the hybrid hasn't tested any other charge. The valence-band top is the perfect cell's highest level, moved by r²SCAN's step from its k-point to the true top, and the gap of 2.5 eV is DD-RSH-CAM's by our DFT code. DD-RSH-CAM's share of exact exchange falls from 100% at short range to 12% at long range, which is the inverse of the crystal's electronic permittivity, and is half way between at 0.4 Å. Where a band edge is made of d levels whose shell isn't full, DD-RSH-CAM's gap can be far too wide: by 1 to 3 eV in the monoxides from MnO to NiO (Liu et al., 2020, J. Phys.: Condens. Matter 32, 015502). In our tests it is 0.7 eV too wide in TiO₂, whose shell is empty, and in LiCoO₂, whose cobalt has no moment, it is 6.5 eV where HSE06 gives 4.2. In our tests DD-RSH-CAM gives Cu₂O its measured gap, but makes those of CuCl, CuBr and CuI 0.5 to 0.8 eV too wide.", "Its levels in DD-RSH-CAM aren't settled, since at a charge of −1 a carrier has a wide orbital, which in so small a cell gains up to 0.2 eV too much by exchange with itself.", "Counting from the valence-band top, the study from r²SCAN's energies, in HSE06's gap of 1.8 eV, has (+2/0) at 0.98 eV; (0/−2) unsettled at 1.42 eV. That puts (+2/0) 0.80 eV below HSE06's conduction-band bottom.", "These further numbers aren't settled. By DD-RSH-CAM's own states, at +2, +1, 0, −1 and −2, (+2/0) lies 1.04 eV below the conduction-band bottom, the metastable (+2/+1) lies 1.00 eV below the conduction-band bottom, (0/−1) lies 0.67 eV below the conduction-band bottom and (−1/−2) lies 0.43 eV below the conduction-band bottom. The energy of so spread an electron depends on the cell. At its one k-point, the perfect crystal's lowest empty level lies 0.00 eV above the conduction-band bottom, and the electron gains up to 0.20 eV by exchange with itself."]}, "run_times": {"this_property": ["Our DFT code, r²SCAN DFPT permittivity and Born charges with their ground state (48 atoms, 48 k-points, further k-points of its own for the field's response): 6.0 min on 16 vCPUs (Intel Xeon).", "Our DFT code, RPA@r²SCAN dielectric matrix at one q-point with its ground state (48 atoms, 2 k-points, 2,315 empty bands, 100 eV screening cutoff): 96 s on 16 vCPUs (AMD EPYC).", "Our DFT code, DD-RSH-CAM single point (48 atoms, 32 k-points): 5.3 min on 32 vCPUs (AMD EPYC).", "Our DFT code, DD-RSH-CAM's screened stand-in single point with band energies (48 atoms, 32 k-points, bands at 2 k-points): 11 min on 32 vCPUs (Intel Xeon).", "Our DFT code, r²SCAN single point (48 atoms, 18 k-points): 26 s on 4 vCPUs (AMD EPYC).", "Our DFT code, HSE06 single point with band energies (48 atoms, 32 k-points, bands at 2 k-points): 9.2 min on 32 vCPUs (AMD EPYC).", "Our DFT code, r²SCAN single point with band energies (48 atoms, 36 k-points, bands at 4 k-points): 18 s on 16 vCPUs (AMD EPYC).", "Our DFT code, r²SCAN DFPT Γ-point phonons, permittivity and Born charges with their ground state (48 atoms, 48 k-points, further k-points of its own for the field's response): 11 min on 16 vCPUs (AMD EPYC).", "pydefect, finite-size charge corrections, 31 runs: 2 to 6 s each on 4 vCPUs, summing to 85 s.", "Its runs, timed or not, include those on the perfect crystal, and the semilocal search for the defect's structures."]}}